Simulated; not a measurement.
{"title": "HF replacing H on (*O)₃SiH, with H₂O as the proton's relay, on α-cristobalite SiO₂(101) with 4.9 single silanols per nm²", "sort": "exchange of an end group", "process": "chemical etching, by neutral molecules or atoms in a vacuum, with no ions, light or solvent", "equation": "(*O)₃SiH + HF(g) + H₂O(g) → (*O)₃SiF + H₂(g) + H₂O(g)", "notation": "A star marks an atom that is bound to the rest of the solid, a dot a dangling bond, and (g) one molecule or atom in the gas.", "surface": "α-cristobalite SiO₂(101) with 4.9 single silanols per nm². On the reacting Si atom, H took the place of OH.", "molecules": ["HF, hydrogen fluoride", "H₂O, water"], "series": [{"series": "A molecule breaks one of a surface atom's bonds (the etchant: HF; the surface: α-cristobalite SiO₂(101) with 4.9 single silanols per nm²; the site: 1; the bond: to H; the atom's end groups: H; the atom's bonds to the solid: 3)", "what_changes": "the proton's relay", "here": "H₂O"}, {"series": "A molecule breaks one of a surface atom's bonds (the etchant: HF; the proton's relay: H₂O; the surface: α-cristobalite SiO₂(101) with 4.9 single silanols per nm²; the site: 1; the atom's bonds to the solid: 3; the kind of bond: an end group's)", "what_changes": "the atom's end groups", "here": "H, bond to H"}, {"series": "A molecule breaks one of a surface atom's bonds (the etchant: HF; the proton's relay: H₂O; the atom's end groups: H; the atom's bonds to the solid: 3; the kind of bond: an end group's)", "what_changes": "the surface and its site", "here": "α-cristobalite SiO₂(101) with 4.9 single silanols per nm²; site 1; (*O)₃SiH; bond to H"}], "method": {"slab": "The slab was cut from the bulk crystal, with two sheets of tetrahedra. Its lowest layers are held at the bulk's places, and their cut bonds are capped with H. Its top was annealed with the learned potential PET-MAD-S 1.6, and r²SCAN+rVV10 then chose among several forms. For this record DFT relaxed all but the 40 held atoms of the slab's 111 (Si₃₂H₁₆O₆₃), in a periodic cell of 12.86 by 12.86 Å at 99° (1.63 nm²) that is 25 Å high. The cell's sides and the held atoms' places were set beforehand, with our DFT code, another plane-wave PAW code.", "dft": "Plane-wave PAW DFT in VASP 6.6.1, with a cutoff of 500 eV, the Γ point alone, Gaussian smearing of 0.01 eV and a dipole correction. Each gas is one molecule in a box, at the same cutoff. The PAW datasets are VASP's F_GW_new, H_GW, O_GW_new and Si, whose projectors are applied in real space on slabs. Structures were converged on r²SCAN+rVV10's own forces, to 0.03 eV/Å unless a doubt says otherwise, by our optimiser, in which a learned potential only chooses the next point. Each energy is then a single point from a fresh start, with its total moment held at a whole number. Where a closed shell on a slab had orbitals that polarise easily, or a narrow gap, a start with opposed moments was tried too, and a triplet if that won, if the gap was narrow or, in r²SCAN+rVV10, if one atom had filled and empty levels close together. A molecule with a small gap was tried at other total moments. Other methods began from r²SCAN+rVV10's moments, and on a slab kept an open shell's total. The lowest state is given, and that search can miss a lower one. The values in HSE06-D3(BJ), rev-vdW-DF2 and RPBE are such single points on r²SCAN+rVV10's structures, and not those methods' own minima or saddles. RPBE has no dispersion term, so can put a state that dispersion binds, as it does a large adsorbed molecule, far too high. Short launches in RPBE start each run, seed its spins, and print the charges of r²SCAN+rVV10's orbitals, which they then hold still. Their energies and forces, of which VASP can warn, aren't used. HSE06's exact exchange is on VASP's coarser grid (PRECFOCK = Fast), which by an estimate puts about 1% of such cases off by 0.02 to 0.05 eV, or over 10% of a small value.", "search": "Paths were searched with the potential PET-MAD (PET-MAD-S 1.6, learned from r²SCAN without spin), with D3(BJ) added. From 1 choice of reacting atoms it relaxed 179 poses with the bonds half made, tried to climb from 26 of them to saddles, and drove the bonds from 16 other starts, and found 28 paths, repeats included. 8 of the lowest paths were then tried in DFT. The record gives one that runs downhill from the gas if there is one, and otherwise the lowest, preferring those without side reactions. Each saddle has a negative curvature in DFT, and was followed down on both sides. A lower path, or another reaction altogether, may exist. Any barrier between the gas and the path's start wasn't searched for in DFT. Beside those counts, a second search from 40 new starts, with another learned potential, offered DFT two further paths. The lowest product was also sought by a second search, from new starts. Adsorbed forms were then sought again, by 236 relaxations on PET-MAD, this time also keeping those in which a proton passes to a base. DFT relaxed none of the new forms.", "clusters": "A value “on a cluster” is the slab's in HSE06-D3(BJ), plus the named method's less HSE06-D3(BJ)'s on H7FO4Si, which is cut from each structure around the reacting atoms, with H on its 3 cut bonds. A gas is its own cluster. Those runs are PySCF's, all-electron and scalar-relativistic (X2C), with density fitting and no counterpoise correction. The functionals are in x2c-TZVPPall with added diffuse functions, and the VV10 and rVV10 terms are evaluated on densities that were converged without them. CCSD(T) is on restricted Hartree–Fock orbitals in x2c-TZVPPall, with a frozen core, and without the empty natural orbitals that MP2 and HSE06 hardly fill. MP2 adds those orbitals and the step to x2c-QZVPPall with diffuse functions, without extrapolating. Whatever the cluster leaves out, such as most of a molecule's binding by dispersion, stays the hybrid's. As a test of the cut, the change from r²SCAN+rVV10 to HSE06-D3(BJ) in the barrier differs by 0.01 eV between cluster and slab, or 1% of that value. In six steps of deposition, ωB97M-V's values on a cluster lay a mean 0.07 eV (6%) from its values on the whole slab in our DFT code, mostly binding more, and 0.19 eV (25%) for one adsorption.", "zero_point_terms": "They are harmonic, from the vibrations of 10 atoms at and around the reacting bonds, with all the others held. DFT's are from central differences of 0.03 Å, which soften the turning of an X–H, so that a free H₂'s or HF's reads up to about 200i cm⁻¹. "}, "known_errors": ["Where 17 saddles from the same search were set against experiments, mostly for small molecules on silicon and metals, r²SCAN+rVV10's energy from the gas was off by 0.38 eV on average (70% of their mean size), and too low in 16. Against seven measured activation energies of eliminations from silanes, halodisilanes and germanes in the gas, r²SCAN+rVV10 with zero-point terms was off by 0.18 eV on average (8%), and missed our mark on the changes between like reactions (0.28 eV off, or about 100% of their mean size). On those molecules ωB97M-V (7%) and CCSD(T) (5%) met our marks. The highest step of one atom's removal didn't predict the measured activation energies of eight whole etches of Si and SiO₂, and missed our mark. Three of those, all by halogens or their atoms, had a stage for which no path to a stable product was found, and the other five were off by 0.8 eV on average (about 80%). These checks, and any counts of repeated searches, are from calculations in our DFT code, another code. The quickest 26 of 28 steps that were searched afresh in both codes had the same sort of outcome, though in one a search found only a part of the path. Their r²SCAN+rVV10 barriers and other energies differed by a mean 0.018 eV (under 2%), and by at most 0.05 eV but for two reaction energies (0.13 and 0.28 eV), whose searches probably found different products. The other 2 weren't compared.", "In a random 44 steps with a whole barrier, a harder search from another seed moved that by a mean 0.04 eV (3%), and lowered no highest saddle by over 0.05 eV, but in two it found only a barrier 0.3 or 0.5 eV (5 or 48%) higher. Of eight with a partial or stray path, it lowered one by 1.05 eV (75% of those barriers' mean). Of 11 with no barrier, it gave a saddle in one. ", "Energies are electronic ones, extrapolated to no smearing, with no zero-point, thermal or entropy terms and no spin–orbit coupling. They hold for this slab and coverage, and the slab's size wasn't varied for this case.", "A lower adsorbed form may still lie nearby. "], "reacting_bonds": {"mechanism_searched": "The reacting Si atom gains F, and the H atom from which it parts gains H. The proton goes by way of H₂O, which takes it and gives up one of its own.", "site_and_mechanism": "by a relay", "bonds_to_form": ["Si81–F112", "O114–H113", "H111–H115"], "bonds_to_break": ["F112–H113", "O114–H115", "Si81–H111"]}, "outcome": "One saddle was found on the path.", "values": [{"quantity": "barrier", "definition": "The energy of the saddle less that of the adsorbed complex. The path itself starts 0.10 eV above the latter, and no barrier between those two was calculated.", "eV": {"r²SCAN+rVV10": 1.26, "CCSD(T) on a cluster": 1.57, "HSE06-D3(BJ)": 1.43, "rev-vdW-DF2": 1.3, "RPBE": 1.7, "ωB97M-V on a cluster": 1.42}, "agreement": "The slab's 3 methods with dispersion span 0.17 eV, or 13% of r²SCAN+rVV10's value.", "zero_point_term_to_add_eV": {"r²SCAN+rVV10": -0.02}}, {"quantity": "saddle's energy from the gas", "definition": "The energy of the saddle less that of the reactants apart. It's negative where the saddle lies below the gas's level.", "eV": {"r²SCAN+rVV10": -0.11, "CCSD(T) on a cluster": 0.37, "HSE06-D3(BJ)": 0.14, "rev-vdW-DF2": 0.0, "RPBE": 0.91, "ωB97M-V on a cluster": 0.18}, "agreement": "The slab's 3 methods with dispersion disagree on the sign, and span 0.25 eV, or 227% of r²SCAN+rVV10's value. RPBE, without dispersion, has the opposite sign to r²SCAN+rVV10. CCSD(T) on a cluster has the opposite sign to r²SCAN+rVV10. ωB97M-V on a cluster has the opposite sign to r²SCAN+rVV10.", "zero_point_term_to_add_eV": {"r²SCAN+rVV10": 0.17}}, {"quantity": "reverse barrier", "definition": "The energy of the saddle less that of the path's end.", "eV": {"r²SCAN+rVV10": 2.16, "CCSD(T) on a cluster": 2.52, "HSE06-D3(BJ)": 2.19, "rev-vdW-DF2": 2.09, "RPBE": 2.46, "ωB97M-V on a cluster": 2.31}, "agreement": "The slab's 3 methods with dispersion span 0.10 eV, or 5% of r²SCAN+rVV10's value.", "zero_point_term_to_add_eV": {"r²SCAN+rVV10": 0.19}}, {"quantity": "adsorption energy", "definition": "The energy of the adsorbed complex less that of the reactants apart. It's negative where the gas binds, before it reacts. Only places near the reacting sites were searched.", "eV": {"r²SCAN+rVV10": -1.37, "CCSD(T) on a cluster": -1.2, "HSE06-D3(BJ)": -1.29, "rev-vdW-DF2": -1.29, "RPBE": -0.8, "ωB97M-V on a cluster": -1.25}, "agreement": "The slab's 3 methods with dispersion agree on the sign, and span 0.08 eV, or 6% of r²SCAN+rVV10's value. RPBE, without dispersion, has the same sign as r²SCAN+rVV10.", "zero_point_term_to_add_eV": {"r²SCAN+rVV10": 0.19}}, {"quantity": "reaction energy", "definition": "The energy of the products apart less that of the reactants apart. It's negative where the step releases energy. The surface after was relaxed from this path's end, and may not be in its lowest form.", "eV": {"r²SCAN+rVV10": -1.5, "CCSD(T) on a cluster": -1.43, "HSE06-D3(BJ)": -1.31, "rev-vdW-DF2": -1.36, "RPBE": -1.23, "ωB97M-V on a cluster": -1.4}, "agreement": "The slab's 3 methods with dispersion agree on the sign, and span 0.19 eV, or 13% of r²SCAN+rVV10's value. RPBE, without dispersion, has the same sign as r²SCAN+rVV10.", "zero_point_term_to_add_eV": {"r²SCAN+rVV10": -0.14}}, {"quantity": "reaction energy before anything leaves", "definition": "The energy of the path's end less that of the reactants apart.", "eV": {"r²SCAN+rVV10": -2.27, "CCSD(T) on a cluster": -2.15, "HSE06-D3(BJ)": -2.06, "rev-vdW-DF2": -2.08, "RPBE": -1.55, "ωB97M-V on a cluster": -2.13}, "agreement": "The slab's 3 methods with dispersion agree on the sign, and span 0.21 eV, or 9% of r²SCAN+rVV10's value. RPBE, without dispersion, has the same sign as r²SCAN+rVV10.", "zero_point_term_to_add_eV": {"r²SCAN+rVV10": -0.01}}, {"quantity": "desorption energy of what leaves", "definition": "The energy of the products apart less that of the path's end. It includes the surface's relaxation afterwards, and no barrier to it was searched for.", "eV": {"r²SCAN+rVV10": 0.77, "CCSD(T) on a cluster": 0.73, "HSE06-D3(BJ)": 0.74, "rev-vdW-DF2": 0.73, "RPBE": 0.33, "ωB97M-V on a cluster": 0.73}, "agreement": "The slab's 3 methods with dispersion agree on the sign, and span 0.04 eV, or 5% of r²SCAN+rVV10's value. RPBE, without dispersion, has the same sign as r²SCAN+rVV10.", "zero_point_term_to_add_eV": {"r²SCAN+rVV10": -0.12}}], "rate_constants": {"about": "log₁₀ of rates in s⁻¹ over one saddle at one site, by harmonic transition-state theory. Each takes its method's energies, and r²SCAN+rVV10's quantum vibrations of the atoms that the zero-point terms cover, with those under 50 cm⁻¹ raised to that. The spread is that of the methods with dispersion. It isn't the whole error, since tunnelling, other paths, anharmonic motion and the other atoms' entropy are left out. None is given where a barrier is too low for the theory, or from a molecule that the method binds by under 3kT. They haven't been checked against measurements, and aren't rates of growth or etching.", "tables": [{"of": "From the adsorbed complex over the saddle. The molecule can desorb instead, so this doesn't rank gases by how readily they react.", "rates": [{"celsius": 25, "log10_per_second": {"r²SCAN+rVV10": -9.2, "CCSD(T) on a cluster": -14.5, "HSE06-D3(BJ)": -12.1, "rev-vdW-DF2": -9.9, "RPBE": -16.8, "ωB97M-V on a cluster": -12.0}, "spread_in_decades": 5.3}, {"celsius": 250, "log10_per_second": {"r²SCAN+rVV10": -0.4, "CCSD(T) on a cluster": -3.4, "HSE06-D3(BJ)": -2.0, "rev-vdW-DF2": -0.8, "RPBE": -4.7, "ωB97M-V on a cluster": -2.0}, "spread_in_decades": 3.0}, {"celsius": 600, "log10_per_second": {"r²SCAN+rVV10": 4.2, "CCSD(T) on a cluster": 2.4, "HSE06-D3(BJ)": 3.2, "rev-vdW-DF2": 4.0, "RPBE": 1.6, "ωB97M-V on a cluster": 3.3}, "spread_in_decades": 1.8}]}, {"of": "Backwards from the path's end over the saddle. The molecule can desorb instead, so this doesn't rank gases by how readily they react.", "rates": [{"celsius": 25, "log10_per_second": {"r²SCAN+rVV10": -29.5, "CCSD(T) on a cluster": -35.6, "HSE06-D3(BJ)": -30.1, "rev-vdW-DF2": -28.3, "RPBE": -34.6, "ωB97M-V on a cluster": -32.1}, "spread_in_decades": 7.3}, {"celsius": 250, "log10_per_second": {"r²SCAN+rVV10": -13.5, "CCSD(T) on a cluster": -16.9, "HSE06-D3(BJ)": -13.8, "rev-vdW-DF2": -12.8, "RPBE": -16.3, "ωB97M-V on a cluster": -14.9}, "spread_in_decades": 4.1}, {"celsius": 600, "log10_per_second": {"r²SCAN+rVV10": -5.2, "CCSD(T) on a cluster": -7.3, "HSE06-D3(BJ)": -5.4, "rev-vdW-DF2": -4.8, "RPBE": null, "ωB97M-V on a cluster": -6.0}, "spread_in_decades": 2.5}]}]}, "notes": ["A separate search over sites and conformers found no product of this equation alone that lies more than 0.05 eV below this path's."], "states": {"about": "All of these are r²SCAN+rVV10's, unless a key names another method. An atom's number is its place in the cell, and a bonded neighbour is any atom within about 1.3 times the sum of the covalent radii, which at a saddle can be a mere contact. Energies count from the surface before the step, with any arriving gas far away. An imaginary wavenumber is from DFT's curvature along a direction that the optimiser's model gave, so its size is roughly a lower limit. Stiff vibrations are the harmonic ones above 1300 cm⁻¹, of the atoms around the reacting bonds alone. A slab's gap and edges are those of the whole thin slab at its k-points, surface states and underside included, so they aren't the material's own. Where a molecule has no bound empty level, its LUMO is a state of its box. The dipole is the whole cell's, and is positive where its positive end is on top. Bader's charges are from VASP's smooth valence density, in basins that critic2 found, and in tests lay up to 0.23 e from those of our DFT code (about 6% of Si's, and 10% of H's). ", "in_order": [{"state": "the surface before the step", "is": "a minimum", "lengths_Å": {"Si81–H111": 1.46}, "stiff_vibrations_per_cm": [2311], "bonded_neighbours_Å": {"Si81": "H111 1.46, O85 1.62, O78 1.63, O57 1.63", "H111": "Si81 1.46"}, "bader_charges_e": {"Si81": 3.11, "H111": -0.65}, "gap_eV": {"r²SCAN+rVV10": 6.71, "HSE06-D3(BJ)": 7.73}, "band_edges_from_the_vacuum_eV": {"r²SCAN+rVV10": {"highest_filled": -8.08, "lowest_empty": -1.38}, "HSE06-D3(BJ)": {"highest_filled": -9.0, "lowest_empty": -1.27}}, "dipole_e_Å": 0.05}, {"state": "the first arriving gas", "is": "a molecule of HF", "lengths_Å": {"F112–H113": 0.92}, "stiff_vibrations_per_cm": [4055], "bonded_neighbours_Å": {"F112": "H113 0.92", "H113": "F112 0.92"}, "bader_charges_e": {"F112": -0.77, "H113": 0.77}, "homo_lumo_gap_eV": {"r²SCAN+rVV10": 9.72, "HSE06-D3(BJ)": 10.73}}, {"state": "the second arriving gas", "is": "a molecule of H₂O", "lengths_Å": {"O114–H115": 0.96}, "stiff_vibrations_per_cm": [1629, 3778, 3882], "bonded_neighbours_Å": {"O114": "H115 0.96, H116 0.96", "H115": "O114 0.96"}, "bader_charges_e": {"O114": -1.25, "H115": 0.62}, "homo_lumo_gap_eV": {"r²SCAN+rVV10": 7.19, "HSE06-D3(BJ)": 7.95}}, {"state": "the adsorbed complex", "is": "a minimum off the path, the lowest that was found with the gas whole, which may lie at another site", "energy_eV": -1.37, "lengths_Å": {"O114–H113": 1.46, "F112–H113": 0.99, "O114–H115": 0.98, "F112–H102": 1.62, "H115–O97": 1.86}, "stiff_vibrations_per_cm": [1658, 2314, 2708, 3531, 3725], "bonded_neighbours_Å": {"O97": "H101 0.97, Si73 1.64", "H102": "O98 0.99", "F112": "H113 0.99", "H113": "F112 0.99", "O114": "H116 0.97, H115 0.98", "H115": "O114 0.98"}, "bader_charges_e": {"O97": -1.48, "H102": 0.72, "F112": -0.82, "H113": 0.77, "O114": -1.3, "H115": 0.69, "sum over the atoms from the gas": -0.01}, "gap_eV": {"r²SCAN+rVV10": 6.68, "HSE06-D3(BJ)": 7.78}, "dipole_e_Å": -0.32}, {"state": "the path's start", "is": "a minimum", "energy_eV": -1.26, "lengths_Å": {"Si81–F112": 5.38, "O114–H113": 1.47, "H111–H115": 3.7, "F112–H113": 0.99, "O114–H115": 0.96, "Si81–H111": 1.47}}, {"state": "the saddle", "is": "a saddle", "energy_eV": -0.11, "lengths_Å": {"Si81–F112": 1.8, "O114–H113": 1.0, "H111–H115": 1.34, "F112–H113": 1.6, "O114–H115": 1.03, "Si81–H111": 1.55}, "angles_deg": {"H113–F112–Si81": 115, "H111–Si81–F112": 81, "F112–H113–O114": 141, "H115–O114–H113": 95, "O114–H115–H111": 150, "Si81–H111–H115": 129}, "stiff_vibrations_per_cm": [1318, 1383, 1627, 1705, 1808, 2381, 2740, 3258], "bonded_neighbours_Å": {"Si81": "H111 1.55, O57 1.66, O85 1.67, O78 1.68, F112 1.80", "H111": "Si81 1.55", "F112": "Si81 1.80", "H113": "O114 1.00", "O114": "H113 1.00, H115 1.03, H116 1.05", "H115": "O114 1.03"}, "bader_charges_e": {"Si81": 3.17, "H111": -0.64, "F112": -0.86, "H113": 0.7, "O114": -1.29, "H115": 0.64}, "gap_eV": {"r²SCAN+rVV10": 5.85, "HSE06-D3(BJ)": 6.74}, "dipole_e_Å": 0.18}, {"state": "the path's end", "is": "a minimum", "energy_eV": -2.27, "lengths_Å": {"Si81–F112": 1.59, "O114–H113": 0.96, "H111–H115": 0.75, "F112–H113": 2.05, "O114–H115": 5.52, "Si81–H111": 3.71}, "stiff_vibrations_per_cm": [1664, 3656, 3790, 4353], "bonded_neighbours_Å": {"Si81": "F112 1.59, O85 1.60, O78 1.61, O57 1.61", "H111": "H115 0.75", "F112": "Si81 1.59", "H113": "O114 0.96", "O114": "H113 0.96, H116 0.97", "H115": "H111 0.75"}, "bader_charges_e": {"Si81": 3.26, "H111": 0.0, "F112": -0.85, "H113": 0.67, "O114": -1.28, "H115": 0.0}, "gap_eV": {"r²SCAN+rVV10": 6.5, "HSE06-D3(BJ)": 7.66}, "dipole_e_Å": -0.2}, {"state": "the surface after the step", "is": "a minimum", "lengths_Å": {"Si81–F112": 1.58}, "bonded_neighbours_Å": {"Si81": "F112 1.58, O85 1.61, O57 1.61, O78 1.61", "F112": "Si81 1.58"}, "bader_charges_e": {"Si81": 3.26, "F112": -0.84}, "gap_eV": {"r²SCAN+rVV10": 6.68, "HSE06-D3(BJ)": 7.75}, "band_edges_from_the_vacuum_eV": {"r²SCAN+rVV10": {"highest_filled": -8.21, "lowest_empty": -1.53}, "HSE06-D3(BJ)": {"highest_filled": -9.15, "lowest_empty": -1.4}}, "dipole_e_Å": -0.07}, {"state": "the first leaving gas", "is": "a molecule of H₂", "lengths_Å": {"H111–H115": 0.74}, "stiff_vibrations_per_cm": [4375], "bonded_neighbours_Å": {"H111": "H115 0.74", "H115": "H111 0.74"}, "bader_charges_e": {"H111": -0.03, "H115": 0.03}, "homo_lumo_gap_eV": {"r²SCAN+rVV10": 10.86, "HSE06-D3(BJ)": 11.46}}, {"state": "the second leaving gas", "is": "a molecule of H₂O", "lengths_Å": {"O114–H113": 0.96}, "stiff_vibrations_per_cm": [1629, 3778, 3881], "bonded_neighbours_Å": {"H113": "O114 0.96", "O114": "H116 0.96, H113 0.96"}, "bader_charges_e": {"H113": 0.62, "O114": -1.22}, "homo_lumo_gap_eV": {"r²SCAN+rVV10": 7.2, "HSE06-D3(BJ)": 7.96}}]}, "structures": {"about": "Positions in Å of the reacting groups and the atoms that hold them, with the vacuum along +z. The minima and saddles are r²SCAN+rVV10's. The slab is periodic in its plane, so two bonded atoms may be printed a cell apart.", "the path's start": "O57 5.24 11.16 11.66; O78 3.69 13.12 12.42; Si81 5.05 12.32 12.79; O85 6.30 13.34 12.83; H111 4.91 11.72 14.13; F112 1.39 9.77 15.80; H113 2.25 9.30 15.84; O114 3.55 8.62 15.99; H115 4.12 9.09 16.60; H116 4.09 8.43 15.20", "the saddle": "O57 5.22 11.18 11.74; O78 3.75 13.19 12.41; Si81 5.06 12.29 12.95; O85 6.15 13.54 12.81; H111 6.04 11.70 14.00; F112 3.87 11.57 14.10; H113 4.45 10.44 15.07; O114 5.30 9.96 15.29; H115 5.90 10.63 14.78; H116 5.29 9.09 14.71", "the path's end": "O57 5.27 11.14 11.68; O78 3.71 13.10 12.42; Si81 5.08 12.34 12.74; O85 6.33 13.35 12.81; H111 8.22 11.98 14.70; F112 4.96 11.73 14.20; H113 3.81 10.55 15.43; O114 3.10 9.90 15.34; H115 8.38 11.48 15.23; H116 3.52 9.18 14.84"}, "run_times": ["search for the step's paths with the learned potential PET-MAD and D3(BJ) (116 atoms): 4,823 s on 16 vCPUs (AMD EPYC).", "starts for a second search with the learned potential PET-MAD and D3(BJ) (116 atoms): 381 s on 8 vCPUs (AMD EPYC).", "searches for saddles and their ends with a learned potential, and not DFT (116 atoms): 121 s on one shared H100.", "single points on a second search's paths with the learned potential PET-MAD and D3(BJ) (116 atoms): 268 s on 4 vCPUs (AMD EPYC).", "search for the lowest product with the learned potential PET-MAD and D3(BJ), 2 runs (113 to 116 atoms): 252 to 258 s each on 16 vCPUs (Intel Xeon).", "first guesses at the step's saddles with the learned potential PET-MAD and D3(BJ) (113 atoms): 192 s on 16 vCPUs (Intel Xeon).", "relaxations with a learned potential, and not DFT (111 atoms): 20 s on one shared H100.", "checks of the proposed structures with the learned potential PET-MAD and D3(BJ) (113 atoms): 42 s on 8 vCPUs (AMD EPYC).", "search for adsorbed complexes with the learned potential PET-MAD and D3(BJ), 2 runs (116 atoms): 542 to 575 s each on 16 vCPUs (Intel Xeon).", "single points of a molecule or a capped cluster in HSE06-D3(BJ), ωB97M-V, r²SCAN+rVV10, in a triple-zeta basis, in PySCF, 9 runs (2 to 13 atoms): 5 to 93 s each on 8 vCPUs (AMD EPYC, Intel Xeon).", "CCSD(T) of a molecule or a capped cluster in a triple-zeta basis, with MP2 in a quadruple-zeta one, in PySCF, 9 runs (2 to 13 atoms): 4 to 182 s each on 8 vCPUs (AMD EPYC, Intel Xeon)."]}